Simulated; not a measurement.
{"material": "amorphous Si₅₉Ta₂₈Al₁₃ oxynitride with 24% N", "family": "silicate, aluminate and oxynitride glasses", "design": {"Al": 13, "Mg": 0, "Sr": 0, "La": 0, "Y": 0, "Sc": 0, "Ta": 28, "Ti": 0, "nitrogen": 24}, "nominal_atomic_percent": {"Si": 20.68, "Ta": 9.81, "Al": 4.56, "O": 49.36, "N": 15.59}, "method": "A learned potential (a NEP fitted to r²SCAN) cooled 16 melts of about 400 atoms from 3834 K at 7 K/ps in LAMMPS. Anions were kept from pairing in the melts, and any percentage of N in the name is of the anions. The densities and neighbours are the potential's, at 300 K, over the 16 that stayed amorphous. The mean coordination counts the anions around a cation, which lie within 2.4 Å of Al, 2.1 Å of Si and 2.6 Å of Ta, or 0.1 Å more for nitrogen. The neighbours are counted in the same way. The rest are means over small cells, which the potential quenched faster. r²SCAN in the DFT code relaxed the atoms without spin, in a cell whose volume the potential had set, and HSE06 was run on the result. A gap lies between a cell's highest filled and lowest empty levels at Γ, so tail and defect states count. The formation energy is from the elements' crystals and O₂ and N₂ molecules, with no correction. The quench is many orders of magnitude faster than any real melt's, and the glass has no hydrogen or pores, so a deposited film may be denser or lighter. This composition may crystallise, unmix or lose nitrogen when it is really melted.", "check_against_measurements": {"summary": "This method's density was compared with 56 measurements on bulk silicate, aluminate and oxynitride glasses, of which 23 were new after the potential's last refit. It was 4% low on average and 11% low at worst, in the only glass with Ta, and a change between two glasses was off by 3.7% (root mean square). Only one glass had Ti, and every one with nitrogen also had Mg, Sr, Sc, Y or La. The number density is the same quantity over the known mean mass, so it has the same errors. No deposited film was compared, and nor was any gap, formation energy or coordination number.", "properties": {"density": {"bar": "met", "least_change_taken_as_resolved": "8%"}, "number density": {"bar": "met", "least_change_taken_as_resolved": "8%"}}}, "density_g_per_cm3": {"mean": 4.077, "standard_error": 0.022}, "atoms_per_nm3": {"mean": 70.405, "standard_error": 0.392}, "mean_coordination": {"mean": 4.309, "standard_error": 0.009}, "formation_energy_ev_per_atom": {"mean": -2.405, "standard_error": 0.007}, "r2scan_gap_ev": {"mean": 2.657, "standard_error": 0.148}, "hse06_gap_ev": {"mean": 3.578, "standard_error": 0.148}, "each_glass_density_g_per_cm3": [4.106, 4.134, 4.017, 4.164, 4.157, 4.161, 3.897, 4.07, 4.166, 4.208, 4.005, 4.074, 4.09, 4.043, 3.945, 3.993], "neighbours": {"Al": {"O": {"number": 3.233, "distance_angstrom": 1.792}, "N": {"number": 0.897, "distance_angstrom": 1.885}}, "Si": {"O": {"number": 2.845, "distance_angstrom": 1.635}, "N": {"number": 1.153, "distance_angstrom": 1.725}}, "Ta": {"O": {"number": 3.275, "distance_angstrom": 1.985}, "N": {"number": 1.771, "distance_angstrom": 2.015}}}, "small_cells": {"asked": 6, "relaxed": 6, "with_hse06": 6, "whose_relaxation_ended_early": 0, "with_crystalline_order": 0}, "run_times": ["a learned potential's quench at 7 K/ps in LAMMPS, 4 melts to a run, 4 runs (399 to 402 atoms): 3,149 to 3,782 s each on 4 vCPUs (AMD EPYC, Intel Xeon).", "a learned potential's quench of 6 small cells in LAMMPS (80 atoms): 224 s on 4 vCPUs (AMD EPYC).", "r²SCAN relaxation, 6 runs (80 atoms): 29 to 86 s each on 16 vCPUs (AMD EPYC, Intel Xeon).", "r²SCAN single point, 6 runs (80 atoms): 6 to 9 s each on 16 vCPUs (AMD EPYC, Intel Xeon).", "HSE06 single point, 6 runs (80 atoms): 13 to 34 s each on 16 vCPUs (AMD EPYC, Intel Xeon)."]}